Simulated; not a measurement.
{"formula": "NaCu(SO4)2", "space_group": "C2/m", "property": "Bader charges", "method": {"name": "r²SCAN, with Bader's analysis of the density", "program": "our DFT code", "known_error": "In our tests on over 100 crystals, our DFT code's and VASP's mean charges of an element differed by 0.01 e in the median, and by about 0.3 e at most, in perchlorates, where our DFT code's match a calculation with all the electrons."}, "notes": ["Sites are numbered by element in the order of the structure's list, and are given only where an element's atoms differ by 0.05 e or more.", "A Bader charge is not an oxidation state: in a salt it's usually smaller, and in an alloy it also counts how the atoms share the space.", "Our own script averages the atoms' charges, and gives any maximum of the density on a bond between two like atoms of a non-metal or metalloid to those atoms.", "The remaining notes are on the crystal's structure and ground state.", "r²SCAN can choose the wrong magnetic order, or give one to a crystal that really has none."], "caution": "The crystal's structure or ground state is in some doubt; see the notes after the results.", "values": {"mean_charges_e": {"Na": 0.92, "Cu": 1.58, "S": 4.08, "O": -1.33}, "charges_of_unlike_sites_e": {"O1": -1.32, "O2": -1.37, "O3": -1.32}, "mean_basin_volumes_Å3": {"Na": 8.9, "Cu": 7.6, "S": 3.5, "O": 14.7}}, "structure": {"cell": {"a": 7.851, "b": 5.158, "c": 7.026, "beta": 92.77}, "sites": [["Na", "2a", 0, 0, 0], ["Cu", "2c", 0, 0, 0.5], ["S", "4i", 0.3647, 0, 0.7164], ["O", "4i", 0.246, 0, 0.5469], ["O", "4i", 0.2857, 0, 0.8977], ["O", "8j", 0.0238, 0.2644, 0.294]], "relaxed_in": "r²SCAN", "starting_structure": "a calculated one, made by putting other elements into a structure from the Materials Project or the Crystallography Open Database and relaxing it with the learned potential PET-OMat"}, "ground_state": {"method": "r²SCAN", "program": "our DFT code", "energy_above_hull_meV_per_atom": 27, "magnetic_order": "antiferromagnetic"}, "notes_on_the_results": {"notes": ["The remaining notes are on the crystal's structure and ground state.", "Without a U, the gap in r²SCAN of a compound with moments on an open d shell can be several times too narrow."]}, "run_times": {"this_property": ["Our DFT code, r²SCAN single point with Bader charges (24 atoms, 160 k-points, spin-polarised): 61 s on 16 vCPUs (Intel Xeon)."]}}